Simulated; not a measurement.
{"series": "On surfaces of Al₂O₃ that end in a halide, AlCl₃ hands one Cl to a metal atom, and leaves with one of the surface's halogen atoms", "what_changes": "the face or the site", "about": "These values are gathered from the members' own records, and the series may have further members that aren't given here. A pair of members is compared in the methods that have both. The methods disagree on it if two put it in opposite orders, each by more than any stated margin, and it's otherwise too close to tell if one is within that margin. Signs are counted likewise. A percentage is null where the mean size is within the margin. Agreement between methods doesn't show that they're right.", "quantities": [{"quantity": "the barrier from the lowest earlier minimum on the surface to the saddle, in eV", "methods_and_checks": ["A model of a step in thermal atomic layer etching. Materials and reagents are varied systematically, so this pair needn't be a known or workable etch. A star marks what is bound to the surface. Each gas is the one written molecule, though some would condense or form dimers, as those of Al and Ga do strongly. Plane-wave PAW DFT on slabs in the DFT code, with no zero-point terms. A learned potential proposed the structures, r²SCAN+rVV10 converged them, and any other method is a single point on those. This sort missed our check against the temperatures at which chlorosilanes begin to exchange Cl for F on fluoride powders, which tests only an order. Over 14 cases, the path's highest point over the free reagent in r²SCAN+rVV10 put 16 of 22 like pairs (73%) in the measured order, where the mark was 75% and chance gives 50%. No other reagent or sort of surface was tested. Si(CH₃)₄, which doesn't react, lay above SiCl₄ on 5 of the 5 fluorides that have both values, where the mark was 5 of 6. No single step's measured barrier was found. RPBE has no dispersion term, so can put a state that dispersion binds, as it does a large adsorbed molecule, far too high. The methods' agreement is therefore also counted without it. A search with twice the effort and another seed led DFT to a highest saddle or a product over 0.1 eV lower in 8 of 28 repeated cases (by up to 1.19 eV), and to another sort of outcome in 3. On bare oxides alone, it found a lower one in 4 of 7. "], "members": [{"member": "amorphous Al₂O₃ with 7.2 F per nm²", "note": "F* + AlCl₃ → Cl* + AlFCl₂. Al goes to a terminal F that isn't bonded to that Al atom. In r²SCAN+rVV10 this path's own products lie 1.1 eV above the saddle. It's on the prepared surface, which can rebuild to a lower form. Its own record lists a doubt. It counts from the gas bound at another site.", "r²SCAN+rVV10": 0.87, "HSE06-D3(BJ)": 0.98, "rev-vdW-DF2": 0.84, "RPBE": 0.89, "ωB97M-V": 0.85}, {"member": "fluorinated α-Al₂O₃(0001), with 10.2 F per nm²", "note": "F* + AlCl₃ → Cl* + AlFCl₂. Al goes to a terminal F of the same Al atom. The Al–F bond is already made at the path's start, and its forming may have a barrier. In r²SCAN+rVV10 this path's own products lie 1.3 eV above the saddle. It's on the prepared surface, which can rebuild to a lower form. Its own record lists a doubt.", "r²SCAN+rVV10": 0.25, "HSE06-D3(BJ)": 0.3, "rev-vdW-DF2": 0.28, "RPBE": 0.42, "ωB97M-V": 0.22}, {"member": "fluorinated α-Al₂O₃(0001), with 15.3 F per nm²", "note": "F* + AlCl₃ → Cl* + AlFCl₂. Al goes to a bridging F of the same Al atom. The path also pulls the metal atom from its site. In r²SCAN+rVV10 this path's own products lie 1.5 eV above the saddle. Its path ends far above the lowest product."}], "agreement": {"margin": 0.03, "all methods but RPBE": {"on_each_member's_sign": {"agree": 2, "disagree": 0}, "on_each_pair's_order": {"agree": 1, "disagree": 0}}, "all methods": {"on_each_member's_sign": {"agree": 2, "disagree": 0}, "on_each_pair's_order": {"agree": 1, "disagree": 0}}, "HSE06-D3(BJ) against r²SCAN+rVV10": {"on_each_member's_sign": {"agree": 2, "disagree": 0}, "on_each_pair's_order": {"agree": 1, "disagree": 0}, "mean_difference": 0.08, "mean_absolute_difference_as_percent_of_the_mean_size": 14.3, "mean_absolute_difference_in_changes_between_members_as_percent_of_their_mean_size": 9.7}, "rev-vdW-DF2 against r²SCAN+rVV10": {"on_each_member's_sign": {"agree": 2, "disagree": 0}, "on_each_pair's_order": {"agree": 1, "disagree": 0}, "mean_difference": 0.0, "mean_absolute_difference_as_percent_of_the_mean_size": 5.4, "mean_absolute_difference_in_changes_between_members_as_percent_of_their_mean_size": 9.7}, "ωB97M-V against r²SCAN+rVV10": {"on_each_member's_sign": {"agree": 2, "disagree": 0}, "on_each_pair's_order": {"agree": 1, "disagree": 0}, "mean_difference": -0.025, "mean_absolute_difference_as_percent_of_the_mean_size": 4.5, "mean_absolute_difference_in_changes_between_members_as_percent_of_their_mean_size": 1.6}, "RPBE against r²SCAN+rVV10": {"on_each_member's_sign": {"agree": 2, "disagree": 0}, "on_each_pair's_order": {"agree": 1, "disagree": 0}, "mean_difference": 0.095, "mean_absolute_difference_as_percent_of_the_mean_size": 17.0, "mean_absolute_difference_in_changes_between_members_as_percent_of_their_mean_size": 24.2}}}, {"quantity": "the largest rise on the whole way from the reactants to the products, any desorption included, in eV", "methods_and_checks": ["A model of a step in thermal atomic layer etching. Materials and reagents are varied systematically, so this pair needn't be a known or workable etch. A star marks what is bound to the surface. Each gas is the one written molecule, though some would condense or form dimers, as those of Al and Ga do strongly. Plane-wave PAW DFT on slabs in the DFT code, with no zero-point terms. A learned potential proposed the structures, r²SCAN+rVV10 converged them, and any other method is a single point on those. This sort missed our check against the temperatures at which chlorosilanes begin to exchange Cl for F on fluoride powders, which tests only an order. Over 14 cases, the path's highest point over the free reagent in r²SCAN+rVV10 put 16 of 22 like pairs (73%) in the measured order, where the mark was 75% and chance gives 50%. No other reagent or sort of surface was tested. Si(CH₃)₄, which doesn't react, lay above SiCl₄ on 5 of the 5 fluorides that have both values, where the mark was 5 of 6. No single step's measured barrier was found. RPBE has no dispersion term, so can put a state that dispersion binds, as it does a large adsorbed molecule, far too high. The methods' agreement is therefore also counted without it. A search with twice the effort and another seed led DFT to a highest saddle or a product over 0.1 eV lower in 8 of 28 repeated cases (by up to 1.19 eV), and to another sort of outcome in 3. On bare oxides alone, it found a lower one in 4 of 7. "], "members": [{"member": "amorphous Al₂O₃ with 7.2 F per nm²", "note": "F* + AlCl₃ → Cl* + AlFCl₂. Al goes to a terminal F that isn't bonded to that Al atom. In r²SCAN+rVV10 this path's own products lie 1.1 eV above the saddle. It's on the prepared surface, which can rebuild to a lower form. Its own record lists a doubt. It counts from the gas bound at another site.", "r²SCAN+rVV10": 2.01, "HSE06-D3(BJ)": 2.03, "rev-vdW-DF2": 1.7, "RPBE": 0.99, "ωB97M-V": 1.95}, {"member": "fluorinated α-Al₂O₃(0001), with 10.2 F per nm²", "note": "F* + AlCl₃ → Cl* + AlFCl₂. Al goes to a terminal F of the same Al atom. The Al–F bond is already made at the path's start, and its forming may have a barrier. In r²SCAN+rVV10 this path's own products lie 1.3 eV above the saddle. It's on the prepared surface, which can rebuild to a lower form. Its own record lists a doubt.", "r²SCAN+rVV10": 1.87, "HSE06-D3(BJ)": 1.81, "rev-vdW-DF2": 1.51, "RPBE": 0.65, "ωB97M-V": 1.82}, {"member": "fluorinated α-Al₂O₃(0001), with 15.3 F per nm²", "note": "F* + AlCl₃ → Cl* + AlFCl₂. Al goes to a bridging F of the same Al atom. The path also pulls the metal atom from its site. In r²SCAN+rVV10 this path's own products lie 1.5 eV above the saddle. Its path ends far above the lowest product."}], "agreement": {"margin": 0.03, "all methods but RPBE": {"on_each_member's_sign": {"agree": 2, "disagree": 0}, "on_each_pair's_order": {"agree": 1, "disagree": 0}}, "all methods": {"on_each_member's_sign": {"agree": 2, "disagree": 0}, "on_each_pair's_order": {"agree": 1, "disagree": 0}}, "HSE06-D3(BJ) against r²SCAN+rVV10": {"on_each_member's_sign": {"agree": 2, "disagree": 0}, "on_each_pair's_order": {"agree": 1, "disagree": 0}, "mean_difference": -0.02, "mean_absolute_difference_as_percent_of_the_mean_size": 2.1, "mean_absolute_difference_in_changes_between_members_as_percent_of_their_mean_size": 57.1}, "rev-vdW-DF2 against r²SCAN+rVV10": {"on_each_member's_sign": {"agree": 2, "disagree": 0}, "on_each_pair's_order": {"agree": 1, "disagree": 0}, "mean_difference": -0.335, "mean_absolute_difference_as_percent_of_the_mean_size": 17.3, "mean_absolute_difference_in_changes_between_members_as_percent_of_their_mean_size": 35.7}, "ωB97M-V against r²SCAN+rVV10": {"on_each_member's_sign": {"agree": 2, "disagree": 0}, "on_each_pair's_order": {"agree": 1, "disagree": 0}, "mean_difference": -0.055, "mean_absolute_difference_as_percent_of_the_mean_size": 2.8, "mean_absolute_difference_in_changes_between_members_as_percent_of_their_mean_size": 7.1}, "RPBE against r²SCAN+rVV10": {"on_each_member's_sign": {"agree": 2, "disagree": 0}, "on_each_pair's_order": {"agree": 1, "disagree": 0}, "mean_difference": -1.12, "mean_absolute_difference_as_percent_of_the_mean_size": 57.7, "mean_absolute_difference_in_changes_between_members_as_percent_of_their_mean_size": 142.9}}}, {"quantity": "the saddle's energy from the gas, in eV", "methods_and_checks": ["A model of a step in thermal atomic layer etching. Materials and reagents are varied systematically, so this pair needn't be a known or workable etch. A star marks what is bound to the surface. Each gas is the one written molecule, though some would condense or form dimers, as those of Al and Ga do strongly. Plane-wave PAW DFT on slabs in the DFT code, with no zero-point terms. A learned potential proposed the structures, r²SCAN+rVV10 converged them, and any other method is a single point on those. This sort missed our check against the temperatures at which chlorosilanes begin to exchange Cl for F on fluoride powders, which tests only an order. Over 14 cases, the path's highest point over the free reagent in r²SCAN+rVV10 put 16 of 22 like pairs (73%) in the measured order, where the mark was 75% and chance gives 50%. No other reagent or sort of surface was tested. Si(CH₃)₄, which doesn't react, lay above SiCl₄ on 5 of the 5 fluorides that have both values, where the mark was 5 of 6. No single step's measured barrier was found. RPBE has no dispersion term, so can put a state that dispersion binds, as it does a large adsorbed molecule, far too high. The methods' agreement is therefore also counted without it. A search with twice the effort and another seed led DFT to a highest saddle or a product over 0.1 eV lower in 8 of 28 repeated cases (by up to 1.19 eV), and to another sort of outcome in 3. On bare oxides alone, it found a lower one in 4 of 7. "], "members": [{"member": "amorphous Al₂O₃ with 7.2 F per nm²", "note": "F* + AlCl₃ → Cl* + AlFCl₂. Al goes to a terminal F that isn't bonded to that Al atom. In r²SCAN+rVV10 this path's own products lie 1.1 eV above the saddle. It's on the prepared surface, which can rebuild to a lower form. Its own record lists a doubt.", "r²SCAN+rVV10": -1.14, "HSE06-D3(BJ)": -1.09, "rev-vdW-DF2": -0.86, "RPBE": -0.03, "ωB97M-V": -1.12}, {"member": "fluorinated α-Al₂O₃(0001), with 10.2 F per nm²", "note": "F* + AlCl₃ → Cl* + AlFCl₂. Al goes to a terminal F of the same Al atom. The Al–F bond is already made at the path's start, and its forming may have a barrier. In r²SCAN+rVV10 this path's own products lie 1.3 eV above the saddle. It's on the prepared surface, which can rebuild to a lower form. Its own record lists a doubt.", "r²SCAN+rVV10": -1.34, "HSE06-D3(BJ)": -1.32, "rev-vdW-DF2": -1.07, "RPBE": -0.16, "ωB97M-V": -1.34}, {"member": "fluorinated α-Al₂O₃(0001), with 15.3 F per nm²", "note": "F* + AlCl₃ → Cl* + AlFCl₂. Al goes to a bridging F of the same Al atom. The path also pulls the metal atom from its site. In r²SCAN+rVV10 this path's own products lie 1.5 eV above the saddle. Its path ends far above the lowest product."}], "agreement": {"margin": 0.03, "all methods but RPBE": {"on_each_member's_sign": {"agree": 2, "disagree": 0}, "on_each_pair's_order": {"agree": 1, "disagree": 0}}, "all methods": {"on_each_member's_sign": {"agree": 1, "disagree": 0, "too_close_to_tell": 1}, "on_each_pair's_order": {"agree": 1, "disagree": 0}}, "HSE06-D3(BJ) against r²SCAN+rVV10": {"on_each_member's_sign": {"agree": 2, "disagree": 0}, "on_each_pair's_order": {"agree": 1, "disagree": 0}, "mean_difference": 0.035, "mean_absolute_difference_as_percent_of_the_mean_size": 2.8, "mean_absolute_difference_in_changes_between_members_as_percent_of_their_mean_size": 15.0}, "rev-vdW-DF2 against r²SCAN+rVV10": {"on_each_member's_sign": {"agree": 2, "disagree": 0}, "on_each_pair's_order": {"agree": 1, "disagree": 0}, "mean_difference": 0.275, "mean_absolute_difference_as_percent_of_the_mean_size": 22.2, "mean_absolute_difference_in_changes_between_members_as_percent_of_their_mean_size": 5.0}, "ωB97M-V against r²SCAN+rVV10": {"on_each_member's_sign": {"agree": 2, "disagree": 0}, "on_each_pair's_order": {"agree": 1, "disagree": 0}, "mean_difference": 0.01, "mean_absolute_difference_as_percent_of_the_mean_size": 0.8, "mean_absolute_difference_in_changes_between_members_as_percent_of_their_mean_size": 10.0}, "RPBE against r²SCAN+rVV10": {"on_each_member's_sign": {"agree": 1, "disagree": 0, "too_close_to_tell": 1}, "on_each_pair's_order": {"agree": 1, "disagree": 0}, "mean_difference": 1.15, "mean_absolute_difference_as_percent_of_the_mean_size": 92.3, "mean_absolute_difference_in_changes_between_members_as_percent_of_their_mean_size": 35.0}}}, {"quantity": "the adsorption energy, in eV", "methods_and_checks": ["A model of a step in thermal atomic layer etching. Materials and reagents are varied systematically, so this pair needn't be a known or workable etch. A star marks what is bound to the surface. Each gas is the one written molecule, though some would condense or form dimers, as those of Al and Ga do strongly. Plane-wave PAW DFT on slabs in the DFT code, with no zero-point terms. A learned potential proposed the structures, r²SCAN+rVV10 converged them, and any other method is a single point on those. This sort missed our check against the temperatures at which chlorosilanes begin to exchange Cl for F on fluoride powders, which tests only an order. Over 14 cases, the path's highest point over the free reagent in r²SCAN+rVV10 put 16 of 22 like pairs (73%) in the measured order, where the mark was 75% and chance gives 50%. No other reagent or sort of surface was tested. Si(CH₃)₄, which doesn't react, lay above SiCl₄ on 5 of the 5 fluorides that have both values, where the mark was 5 of 6. No single step's measured barrier was found. RPBE has no dispersion term, so can put a state that dispersion binds, as it does a large adsorbed molecule, far too high. The methods' agreement is therefore also counted without it. A search with twice the effort and another seed led DFT to a highest saddle or a product over 0.1 eV lower in 8 of 28 repeated cases (by up to 1.19 eV), and to another sort of outcome in 3. On bare oxides alone, it found a lower one in 4 of 7. "], "members": [{"member": "amorphous Al₂O₃ with 7.2 F per nm²", "note": "F* + AlCl₃ → Cl* + AlFCl₂. The gas is bound as an adduct, by its Al to the surface's F. It's on the prepared surface, which can rebuild to a lower form. Its own record lists a doubt.", "r²SCAN+rVV10": -2.01, "HSE06-D3(BJ)": -2.06, "rev-vdW-DF2": -1.7, "RPBE": -0.92, "ωB97M-V": -1.97}, {"member": "fluorinated α-Al₂O₃(0001), with 10.2 F per nm²", "note": "F* + AlCl₃ → Cl* + AlFCl₂. The gas is bound as an adduct, by its Al to the surface's F. It's on the prepared surface, which can rebuild to a lower form. Its own record lists a doubt.", "r²SCAN+rVV10": -1.6, "HSE06-D3(BJ)": -1.63, "rev-vdW-DF2": -1.35, "RPBE": -0.58, "ωB97M-V": -1.56}, {"member": "fluorinated α-Al₂O₃(0001), with 15.3 F per nm²", "note": "F* + AlCl₃ → Cl* + AlFCl₂. Its own record lists a doubt.", "r²SCAN+rVV10": -0.41, "HSE06-D3(BJ)": -0.52, "rev-vdW-DF2": -0.31, "RPBE": 0.36, "ωB97M-V": -0.44}], "agreement": {"margin": 0.03, "all methods but RPBE": {"on_each_member's_sign": {"agree": 3, "disagree": 0}, "on_each_pair's_order": {"agree": 3, "disagree": 0}}, "all methods": {"on_each_member's_sign": {"agree": 2, "disagree": 1}, "on_each_pair's_order": {"agree": 3, "disagree": 0}}, "HSE06-D3(BJ) against r²SCAN+rVV10": {"on_each_member's_sign": {"agree": 3, "disagree": 0}, "on_each_pair's_order": {"agree": 3, "disagree": 0}, "mean_difference": -0.0633, "mean_absolute_difference_as_percent_of_the_mean_size": 4.7, "mean_absolute_difference_in_changes_between_members_as_percent_of_their_mean_size": 5.0}, "rev-vdW-DF2 against r²SCAN+rVV10": {"on_each_member's_sign": {"agree": 3, "disagree": 0}, "on_each_pair's_order": {"agree": 3, "disagree": 0}, "mean_difference": 0.22, "mean_absolute_difference_as_percent_of_the_mean_size": 16.4, "mean_absolute_difference_in_changes_between_members_as_percent_of_their_mean_size": 13.1}, "ωB97M-V against r²SCAN+rVV10": {"on_each_member's_sign": {"agree": 3, "disagree": 0}, "on_each_pair's_order": {"agree": 3, "disagree": 0}, "mean_difference": 0.0167, "mean_absolute_difference_as_percent_of_the_mean_size": 2.7, "mean_absolute_difference_in_changes_between_members_as_percent_of_their_mean_size": 4.4}, "RPBE against r²SCAN+rVV10": {"on_each_member's_sign": {"agree": 2, "disagree": 1}, "on_each_pair's_order": {"agree": 3, "disagree": 0}, "mean_difference": 0.96, "mean_absolute_difference_as_percent_of_the_mean_size": 71.6, "mean_absolute_difference_in_changes_between_members_as_percent_of_their_mean_size": 20.0}}}, {"quantity": "the reaction energy, in eV", "methods_and_checks": ["A model of a step in thermal atomic layer etching. Materials and reagents are varied systematically, so this pair needn't be a known or workable etch. A star marks what is bound to the surface. Each gas is the one written molecule, though some would condense or form dimers, as those of Al and Ga do strongly. Plane-wave PAW DFT on slabs in the DFT code, with no zero-point terms. A learned potential proposed the structures, r²SCAN+rVV10 converged them, and any other method is a single point on those. This sort missed our check against the temperatures at which chlorosilanes begin to exchange Cl for F on fluoride powders, which tests only an order. Over 14 cases, the path's highest point over the free reagent in r²SCAN+rVV10 put 16 of 22 like pairs (73%) in the measured order, where the mark was 75% and chance gives 50%. No other reagent or sort of surface was tested. Si(CH₃)₄, which doesn't react, lay above SiCl₄ on 5 of the 5 fluorides that have both values, where the mark was 5 of 6. No single step's measured barrier was found. RPBE has no dispersion term, so can put a state that dispersion binds, as it does a large adsorbed molecule, far too high. The methods' agreement is therefore also counted without it. A search with twice the effort and another seed led DFT to a highest saddle or a product over 0.1 eV lower in 8 of 28 repeated cases (by up to 1.19 eV), and to another sort of outcome in 3. On bare oxides alone, it found a lower one in 4 of 7. "], "members": [{"member": "amorphous Al₂O₃ with 7.2 F per nm²", "note": "F* + AlCl₃ → Cl* + AlFCl₂. It's on the prepared surface, which can rebuild to a lower form. Its own record lists a doubt.", "r²SCAN+rVV10": 0.0, "HSE06-D3(BJ)": -0.03, "rev-vdW-DF2": 0.0, "RPBE": 0.07, "ωB97M-V": -0.02}, {"member": "fluorinated α-Al₂O₃(0001), with 10.2 F per nm²", "note": "F* + AlCl₃ → Cl* + AlFCl₂. It's on the prepared surface, which can rebuild to a lower form. Its own record lists a doubt.", "r²SCAN+rVV10": -0.03, "HSE06-D3(BJ)": -0.07, "rev-vdW-DF2": -0.04, "RPBE": 0.05, "ωB97M-V": -0.05}, {"member": "fluorinated α-Al₂O₃(0001), with 15.3 F per nm²", "note": "F* + AlCl₃ → Cl* + AlFCl₂. The surface after is in the lowest form that was found with the ligand on that atom, and not the path's own. Its own record lists a doubt.", "r²SCAN+rVV10": 0.92, "rev-vdW-DF2": 0.86, "RPBE": 1.08, "HSE06-D3(BJ)": 0.79, "ωB97M-V": 0.84}], "agreement": {"margin": 0.03, "all methods but RPBE": {"on_each_member's_sign": {"agree": 1, "disagree": 0, "too_close_to_tell": 2}, "on_each_pair's_order": {"agree": 2, "disagree": 0, "too_close_to_tell": 1}}, "all methods": {"on_each_member's_sign": {"agree": 1, "disagree": 1, "too_close_to_tell": 1}, "on_each_pair's_order": {"agree": 2, "disagree": 0, "too_close_to_tell": 1}}, "HSE06-D3(BJ) against r²SCAN+rVV10": {"on_each_member's_sign": {"agree": 1, "disagree": 0, "too_close_to_tell": 2}, "on_each_pair's_order": {"agree": 2, "disagree": 0, "too_close_to_tell": 1}, "mean_difference": -0.0667, "mean_absolute_difference_as_percent_of_the_mean_size": 21.1, "mean_absolute_difference_in_changes_between_members_as_percent_of_their_mean_size": 10.5}, "rev-vdW-DF2 against r²SCAN+rVV10": {"on_each_member's_sign": {"agree": 1, "disagree": 0, "too_close_to_tell": 2}, "on_each_pair's_order": {"agree": 2, "disagree": 0, "too_close_to_tell": 1}, "mean_difference": -0.0233, "mean_absolute_difference_as_percent_of_the_mean_size": 7.4, "mean_absolute_difference_in_changes_between_members_as_percent_of_their_mean_size": 6.3}, "ωB97M-V against r²SCAN+rVV10": {"on_each_member's_sign": {"agree": 1, "disagree": 0, "too_close_to_tell": 2}, "on_each_pair's_order": {"agree": 2, "disagree": 0, "too_close_to_tell": 1}, "mean_difference": -0.04, "mean_absolute_difference_as_percent_of_the_mean_size": 12.6, "mean_absolute_difference_in_changes_between_members_as_percent_of_their_mean_size": 6.3}, "RPBE against r²SCAN+rVV10": {"on_each_member's_sign": {"agree": 1, "disagree": 0, "too_close_to_tell": 2}, "on_each_pair's_order": {"agree": 2, "disagree": 0, "too_close_to_tell": 1}, "mean_difference": 0.103, "mean_absolute_difference_as_percent_of_the_mean_size": 32.6, "mean_absolute_difference_in_changes_between_members_as_percent_of_their_mean_size": 9.5}}}]}